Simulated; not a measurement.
{"formula": "Er2HfS5", "space_group": "Pnma", "property": "infrared spectrum", "method": {"name": "r²SCAN, from the harmonic vibrations at Γ and the Born charges", "program": "our DFT code", "known_error": "In our tests of r²SCAN on 200 measured infrared and Raman lines of 41 crystals, half of the frequencies were within 1.6% and nine in ten within 7%, soft ones worst, but no intensity was compared with a measurement; none of those tests used our PAW files with 4f in the core."}, "notes": ["By symmetry, the optical modes are 14Ag + 10B1g + 14B2g + 10B3g, seen in Raman spectra alone; 13B1u + 9B2u + 13B3u, seen in infrared spectra alone; and 10Au, seen in neither.", "Only a few kinds of bond are examined in naming a mode's motion, so it may also stretch others.", "The lines are at their harmonic, transverse frequencies. Stability away from Γ wasn't calculated. Intensities are areas, averaged over directions and for a mole of the formula as it's written. A relative one has the largest as 100, and is null where symmetry forbids the line. Brackets give the direction of the field that is absorbed. Only the main shares of the kinetic energy are given.", "The values leave out spin–orbit coupling.", "The remaining notes are on the crystal's structure and ground state.", "Er is calculated as trivalent, with its 4f electrons held in the core, so their moment and levels are left out. Its PAW file is pslibrary's, regenerated with an added f projector that was set by agreement with VASP.", "The gap in r²SCAN is typically 20 to 30% too narrow, by our tests.", "The ground state's values with spin–orbit coupling are our DFT code's without it, plus the changes that VASP finds in r²SCAN, since our DFT code can't add it with our PAW files that hold 4f electrons in the core."], "structure": {"cell": {"a": 11.498, "b": 7.657, "c": 7.207}, "sites": [["Er", "8d", 0.1793, 0.003, 0.0191], ["Hf", "4c", 0.4951, 0.25, 0.0757], ["S", "4c", 0.2078, 0.25, 0.3081], ["S", "4c", 0.3193, 0.25, 0.8299], ["S", "4c", 0.497, 0.25, 0.4485], ["S", "8d", 0.0956, 0.036, 0.6598]], "relaxed_in": "r²SCAN", "starting_structure": "a calculated one from the Materials Project"}, "values": {"infrared_active_lines": 35, "strongest_line_cm-1": 202, "its_intensity_km_per_mol": 964, "total_intensity_km_per_mol": 3775, "highest_polar_longitudinal_frequency_cm-1": 374, "lines": [{"frequency_cm-1": 59, "symmetry": "B3g", "relative_intensity": null, "raman_active": true, "kinetic_energy": "Er 87%"}, {"frequency_cm-1": 63, "symmetry": "Au", "relative_intensity": null, "raman_active": false, "kinetic_energy": "Er 86%"}, {"frequency_cm-1": 65, "symmetry": "Ag", "relative_intensity": null, "raman_active": true, "kinetic_energy": "Er 88%"}, {"frequency_cm-1": 67, "symmetry": "B1g", "relative_intensity": null, "raman_active": true, "kinetic_energy": "Er 96%"}, {"frequency_cm-1": 71, "symmetry": "Au", "relative_intensity": null, "raman_active": false, "kinetic_energy": "Hf 67%, Er 20%"}, {"frequency_cm-1": 74, "symmetry": "B3g", "relative_intensity": null, "raman_active": true, "kinetic_energy": "Er 80%"}, {"frequency_cm-1": 74, "symmetry": "B2u (∥ b)", "relative_intensity": 1, "raman_active": false, "kinetic_energy": "Er 69%, Hf 27%"}, {"frequency_cm-1": 77, "symmetry": "B3u (∥ a)", "relative_intensity": 0, "raman_active": false, "kinetic_energy": "Hf 66%, Er 21%"}, {"frequency_cm-1": 78, "symmetry": "B1u (∥ c)", "relative_intensity": 0, "raman_active": false, "kinetic_energy": "Er 71%, Hf 23%"}, {"frequency_cm-1": 80, "symmetry": "Au", "relative_intensity": null, "raman_active": false, "kinetic_energy": "Er 90%"}, {"frequency_cm-1": 81, "symmetry": "B2g", "relative_intensity": null, "raman_active": true, "kinetic_energy": "Hf 67%, Er 21%"}, {"frequency_cm-1": 85, "symmetry": "B1g", "relative_intensity": null, "raman_active": true, "kinetic_energy": "Er 96%"}, {"frequency_cm-1": 85, "symmetry": "B2u (∥ b)", "relative_intensity": 0, "raman_active": false, "kinetic_energy": "Er 71%, Hf 25%"}, {"frequency_cm-1": 90, "symmetry": "B3g", "relative_intensity": null, "raman_active": true, "kinetic_energy": "Er 79%, Hf 15%"}, {"frequency_cm-1": 91, "symmetry": "B1g", "relative_intensity": null, "raman_active": true, "kinetic_energy": "Er 97%"}, {"frequency_cm-1": 94, "symmetry": "Ag", "relative_intensity": null, "raman_active": true, "kinetic_energy": "Hf 84%"}, {"frequency_cm-1": 96, "symmetry": "Au", "relative_intensity": null, "raman_active": false, "kinetic_energy": "Er 90%"}, {"frequency_cm-1": 100, "symmetry": "Ag", "relative_intensity": null, "raman_active": true, "kinetic_energy": "Er 52%, Hf 43%"}, {"frequency_cm-1": 103, "symmetry": "B2g", "relative_intensity": null, "raman_active": true, "kinetic_energy": "Hf 85%"}, {"frequency_cm-1": 104, "symmetry": "B1u (∥ c)", "relative_intensity": 2, "raman_active": false, "kinetic_energy": "Er 57%, Hf 38%"}, {"frequency_cm-1": 106, "symmetry": "B2g", "relative_intensity": null, "raman_active": true, "kinetic_energy": "Er 81%"}, {"frequency_cm-1": 108, "symmetry": "Ag", "relative_intensity": null, "raman_active": true, "kinetic_energy": "Er 75%, Hf 22%"}, {"frequency_cm-1": 109, "symmetry": "B2u (∥ b)", "relative_intensity": 0, "raman_active": false, "kinetic_energy": "Er 94%"}, {"frequency_cm-1": 112, "symmetry": "B1u (∥ c)", "relative_intensity": 2, "raman_active": false, "kinetic_energy": "Hf 59%, Er 31%"}, {"frequency_cm-1": 119, "symmetry": "B3u (∥ a)", "relative_intensity": 3, "raman_active": false, "kinetic_energy": "Hf 55%, Er 38%"}, {"frequency_cm-1": 123, "symmetry": "Ag", "relative_intensity": null, "raman_active": true, "kinetic_energy": "Er 64%, Hf 32%"}, {"frequency_cm-1": 123, "symmetry": "B1g", "relative_intensity": null, "raman_active": true, "kinetic_energy": "Hf 84%"}, {"frequency_cm-1": 123, "symmetry": "B2g", "relative_intensity": null, "raman_active": true, "kinetic_energy": "Er 91%"}, {"frequency_cm-1": 126, "symmetry": "B1u (∥ c)", "relative_intensity": 3, "raman_active": false, "kinetic_energy": "Er 76%, Hf 20%"}, {"frequency_cm-1": 127, "symmetry": "B3u (∥ a)", "relative_intensity": 1, "raman_active": false, "kinetic_energy": "Er 79%"}, {"frequency_cm-1": 138, "symmetry": "B3g", "relative_intensity": null, "raman_active": true, "kinetic_energy": "Hf 49%, Er 37%"}, {"frequency_cm-1": 146, "symmetry": "B2g", "relative_intensity": null, "raman_active": true, "kinetic_energy": "Er 80%, Hf 18%"}, {"frequency_cm-1": 154, "symmetry": "B3u (∥ a)", "relative_intensity": 0, "raman_active": false, "kinetic_energy": "Er 90%"}, {"frequency_cm-1": 161, "symmetry": "Au", "relative_intensity": null, "raman_active": false, "kinetic_energy": "S 91%"}, {"frequency_cm-1": 173, "symmetry": "B1g", "relative_intensity": null, "raman_active": true, "kinetic_energy": "S 94%"}, {"frequency_cm-1": 178, "symmetry": "B2u (∥ b)", "relative_intensity": 18, "raman_active": false, "kinetic_energy": "S 95%"}, {"frequency_cm-1": 179, "symmetry": "B3u (∥ a)", "relative_intensity": 29, "raman_active": false, "kinetic_energy": "S 74%, Hf 16%"}, {"frequency_cm-1": 181, "symmetry": "B3g", "relative_intensity": null, "raman_active": true, "kinetic_energy": "S 91%"}, {"frequency_cm-1": 184, "symmetry": "Ag", "relative_intensity": null, "raman_active": true, "kinetic_energy": "S 93%"}, {"frequency_cm-1": 193, "symmetry": "B1u (∥ c)", "relative_intensity": 49, "raman_active": false, "kinetic_energy": "S 85%"}, {"frequency_cm-1": 194, "symmetry": "B2g", "relative_intensity": null, "raman_active": true, "kinetic_energy": "S 90%"}, {"frequency_cm-1": 199, "symmetry": "B3g", "relative_intensity": null, "raman_active": true, "kinetic_energy": "S 87%"}, {"frequency_cm-1": 201, "symmetry": "Au", "relative_intensity": null, "raman_active": false, "kinetic_energy": "S 94%"}, {"frequency_cm-1": 202, "symmetry": "B2u (∥ b)", "relative_intensity": 100, "raman_active": false, "kinetic_energy": "S 84%"}, {"frequency_cm-1": 204, "symmetry": "B1g", "relative_intensity": null, "raman_active": true, "kinetic_energy": "S 99%"}, {"frequency_cm-1": 207, "symmetry": "B3u (∥ a)", "relative_intensity": 78, "raman_active": false, "kinetic_energy": "S 86%"}, {"frequency_cm-1": 208, "symmetry": "Ag", "relative_intensity": null, "raman_active": true, "kinetic_energy": "S 92%"}, {"frequency_cm-1": 210, "symmetry": "Au", "relative_intensity": null, "raman_active": false, "kinetic_energy": "S 97%"}, {"frequency_cm-1": 212, "symmetry": "B2g", "relative_intensity": null, "raman_active": true, "kinetic_energy": "S 96%"}, {"frequency_cm-1": 214, "symmetry": "B1u (∥ c)", "relative_intensity": 10, "raman_active": false, "kinetic_energy": "S 97%"}, {"frequency_cm-1": 217, "symmetry": "B2u (∥ b)", "relative_intensity": 0, "raman_active": false, "kinetic_energy": "S 98%"}, {"frequency_cm-1": 222, "symmetry": "B3g", "relative_intensity": null, "raman_active": true, "kinetic_energy": "S 96%"}, {"frequency_cm-1": 226, "symmetry": "B3u (∥ a)", "relative_intensity": 0, "raman_active": false, "kinetic_energy": "S 93%"}, {"frequency_cm-1": 228, "symmetry": "B2u (∥ b)", "relative_intensity": 0, "raman_active": false, "kinetic_energy": "S 97%"}, {"frequency_cm-1": 232, "symmetry": "Ag", "relative_intensity": null, "raman_active": true, "kinetic_energy": "S 100%", "motion": "stretches Hf–S"}, {"frequency_cm-1": 232, "symmetry": "B2g", "relative_intensity": null, "raman_active": true, "kinetic_energy": "S 98%", "motion": "stretches Hf–S"}, {"frequency_cm-1": 235, "symmetry": "B1u (∥ c)", "relative_intensity": 26, "raman_active": false, "kinetic_energy": "S 93%", "motion": "stretches Hf–S"}, {"frequency_cm-1": 241, "symmetry": "Ag", "relative_intensity": null, "raman_active": true, "kinetic_energy": "S 98%", "motion": "stretches Hf–S"}, {"frequency_cm-1": 245, "symmetry": "B3u (∥ a)", "relative_intensity": 4, "raman_active": false, "kinetic_energy": "S 94%", "motion": "stretches Hf–S"}, {"frequency_cm-1": 246, "symmetry": "B1u (∥ c)", "relative_intensity": 11, "raman_active": false, "kinetic_energy": "S 92%", "motion": "stretches Hf–S"}, {"frequency_cm-1": 247, "symmetry": "B1g", "relative_intensity": null, "raman_active": true, "kinetic_energy": "S 96%"}, {"frequency_cm-1": 248, "symmetry": "Ag", "relative_intensity": null, "raman_active": true, "kinetic_energy": "S 97%"}, {"frequency_cm-1": 256, "symmetry": "B2g", "relative_intensity": null, "raman_active": true, "kinetic_energy": "S 93%", "motion": "stretches Hf–S"}, {"frequency_cm-1": 258, "symmetry": "B1u (∥ c)", "relative_intensity": 7, "raman_active": false, "kinetic_energy": "S 98%"}, {"frequency_cm-1": 260, "symmetry": "Ag", "relative_intensity": null, "raman_active": true, "kinetic_energy": "S 95%", "motion": "stretches Hf–S"}, {"frequency_cm-1": 264, "symmetry": "B3g", "relative_intensity": null, "raman_active": true, "kinetic_energy": "S 97%"}, {"frequency_cm-1": 270, "symmetry": "B3u (∥ a)", "relative_intensity": 0, "raman_active": false, "kinetic_energy": "S 99%", "motion": "stretches Hf–S"}, {"frequency_cm-1": 272, "symmetry": "B1u (∥ c)", "relative_intensity": 0, "raman_active": false, "kinetic_energy": "S 98%", "motion": "stretches Hf–S"}, {"frequency_cm-1": 273, "symmetry": "B2g", "relative_intensity": null, "raman_active": true, "kinetic_energy": "S 95%"}, {"frequency_cm-1": 276, "symmetry": "B1g", "relative_intensity": null, "raman_active": true, "kinetic_energy": "S 99%"}, {"frequency_cm-1": 282, "symmetry": "Au", "relative_intensity": null, "raman_active": false, "kinetic_energy": "S 98%"}, {"frequency_cm-1": 287, "symmetry": "Au", "relative_intensity": null, "raman_active": false, "kinetic_energy": "S 98%", "motion": "stretches Hf–S"}, {"frequency_cm-1": 295, "symmetry": "B2u (∥ b)", "relative_intensity": 0, "raman_active": false, "kinetic_energy": "S 99%"}, {"frequency_cm-1": 296, "symmetry": "B3u (∥ a)", "relative_intensity": 2, "raman_active": false, "kinetic_energy": "S 97%", "motion": "stretches Hf–S"}, {"frequency_cm-1": 304, "symmetry": "B3u (∥ a)", "relative_intensity": 11, "raman_active": false, "kinetic_energy": "S 92%", "motion": "stretches Hf–S"}, {"frequency_cm-1": 305, "symmetry": "B2g", "relative_intensity": null, "raman_active": true, "kinetic_energy": "S 97%"}, {"frequency_cm-1": 308, "symmetry": "B1u (∥ c)", "relative_intensity": 0, "raman_active": false, "kinetic_energy": "S 99%"}, {"frequency_cm-1": 311, "symmetry": "Ag", "relative_intensity": null, "raman_active": true, "kinetic_energy": "S 99%"}, {"frequency_cm-1": 312, "symmetry": "B2u (∥ b)", "relative_intensity": 24, "raman_active": false, "kinetic_energy": "S 90%", "motion": "stretches Hf–S"}, {"frequency_cm-1": 313, "symmetry": "Au", "relative_intensity": null, "raman_active": false, "kinetic_energy": "S 91%", "motion": "stretches Hf–S"}, {"frequency_cm-1": 317, "symmetry": "B2g", "relative_intensity": null, "raman_active": true, "kinetic_energy": "S 95%", "motion": "stretches Hf–S"}, {"frequency_cm-1": 321, "symmetry": "B1g", "relative_intensity": null, "raman_active": true, "kinetic_energy": "S 92%", "motion": "stretches Hf–S"}, {"frequency_cm-1": 322, "symmetry": "B3g", "relative_intensity": null, "raman_active": true, "kinetic_energy": "S 90%", "motion": "stretches Hf–S"}, {"frequency_cm-1": 329, "symmetry": "B3g", "relative_intensity": null, "raman_active": true, "kinetic_energy": "S 99%", "motion": "stretches Hf–S"}, {"frequency_cm-1": 332, "symmetry": "B2g", "relative_intensity": null, "raman_active": true, "kinetic_energy": "S 99%", "motion": "stretches Hf–S"}, {"frequency_cm-1": 332, "symmetry": "B1g", "relative_intensity": null, "raman_active": true, "kinetic_energy": "S 95%", "motion": "stretches Hf–S"}, {"frequency_cm-1": 341, "symmetry": "B3u (∥ a)", "relative_intensity": 0, "raman_active": false, "kinetic_energy": "S 99%"}, {"frequency_cm-1": 344, "symmetry": "B1u (∥ c)", "relative_intensity": 4, "raman_active": false, "kinetic_energy": "S 89%", "motion": "stretches Hf–S"}, {"frequency_cm-1": 349, "symmetry": "Ag", "relative_intensity": null, "raman_active": true, "kinetic_energy": "S 97%", "motion": "stretches Hf–S"}, {"frequency_cm-1": 356, "symmetry": "B2g", "relative_intensity": null, "raman_active": true, "kinetic_energy": "S 99%", "motion": "stretches Hf–S"}, {"frequency_cm-1": 364, "symmetry": "Ag", "relative_intensity": null, "raman_active": true, "kinetic_energy": "S 99%", "motion": "stretches Hf–S"}, {"frequency_cm-1": 364, "symmetry": "B3u (∥ a)", "relative_intensity": 0, "raman_active": false, "kinetic_energy": "S 99%", "motion": "stretches Hf–S"}, {"frequency_cm-1": 373, "symmetry": "B1u (∥ c)", "relative_intensity": 0, "raman_active": false, "kinetic_energy": "S 100%", "motion": "stretches Hf–S"}]}, "ground_state": {"method": "r²SCAN", "program": "our DFT code", "energy_above_hull_meV_per_atom": 25, "magnetic_order_without_4f_moments": "none"}, "notes_on_the_results": {"notes": ["The Born charges, as means over directions and each element's atoms, are 3.89 for Er, 4.67 for Hf and −2.49 for S. A line's dipole needn't follow from the mean Born charges, since their principal values run from −2.91 to −1.80 for S."]}, "run_times": {"this_property": ["Our DFT code, r²SCAN DFPT Γ-point phonons, permittivity and Born charges with their ground state (32 atoms, 24 k-points, 144-point k-mesh for the field's response in a reduced basis): 31 min on 16 vCPUs (AMD EPYC)."]}}